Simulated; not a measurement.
{"formula": "XeNO3F", "space_group": "P2_1/c", "property": "refractive index and optical absorption", "method": {"name": "r²SCAN+rVV10 by independent particles, moved to HSE06's gap, without excitons, local fields, phonons or spin–orbit coupling", "program": "dft", "known_error": "In our tests on three crystals of molecules or rare-gas atoms the refractive index was 6 to 9% too high, partly because their relaxed cells are denser than the measured ones."}, "notes": ["Local fields, which are strong in a molecule or a molecular ion, would lower the index most along its bonds, and can halve the birefringence. If p, d or f levels of Xe form a band edge, spin–orbit coupling mixes them, which can brighten a weak or forbidden transition, though not one that parity forbids, and can shrink the spread between polarisations.", "The onsets rest on HSE06's gap, which is too narrow in such crystals, and leave out excitons, which lower a real edge and so take back much of that error, or reverse it. In our two tests, that gap lay 0.3 and 0.4 eV above the measured edge of absorption.", "Coordinates of k are in the reciprocal axes of the conventional cell.", "The remaining notes are on the crystal's structure and ground state.", "In a crystal of molecules, the gap in r²SCAN+rVV10 was typically 35 to 45% narrower than by G₀W₀ in our tests."], "structure": {"cell": {"a": 4.676, "b": 8.668, "c": 9.316, "beta": 91.07}, "sites": [["Xe", "4e", 0.1575, 0.042, 0.2773], ["N", "4e", 0.4871, 0.1837, 0.0393], ["O", "4e", 0.2897, 0.1245, 0.9731], ["O", "4e", 0.3218, 0.7382, 0.0082], ["O", "4e", 0.4909, 0.663, 0.3161], ["F", "4e", 0.1683, 0.0678, 0.6277]], "relaxed_in": "r²SCAN+rVV10", "starting_structure": "a measured one from the Crystallography Open Database"}, "values": {"refractive_index_at_long_wavelengths": 1.82, "electronic_permittivity": 3.32, "refractive_index_at_589_nm": 1.87, "refractive_index_at_589_nm_by_polarisation": {"at 34° from c": 1.68, "along b": 1.74, "at 33° from a": 2.16}, "birefringence_at_long_wavelengths": 0.428, "birefringence_at_589_nm": 0.485, "abbe_number": 22, "onset_of_direct_absorption_at_1_per_μm_eV": 4.49, "onset_above_band_gap_eV": 0.06, "onset_of_direct_absorption_at_10_per_μm_eV": 4.59, "direct_absorption_at_589_nm_per_μm": 0, "efficiency_of_an_ideal_solar_cell_0.5_μm_thick_by_direct_absorption_percent": 0.0}, "ground_state": {"method": "r²SCAN+rVV10", "program": "dft", "energy_above_hull_meV_per_atom": 176, "magnetic_order": "none"}, "notes_on_the_results": {"notes": ["Every transition is moved up by 1.28 eV, which makes the least direct gap 4.45 eV, as in HSE06. The band gap in HSE06 is 4.43 eV, and without phonons nothing is absorbed between the two.", "The transition across r²SCAN+rVV10's least direct gap, at a point near k = (0.39, 0, −0.21), is weak: its Kane energy 2|p|²/m is 0.07 eV, as a mean over polarisations. The first transition at that point whose mean Kane energy is 1 eV or more lies 1.61 eV higher.", "Some polarisation reaches 1 per μm at 4.45 eV, and at 4.62 eV all of them do, a spread of 0.16 eV.", "Up to 11 eV, the mean ε₂, smoothed, has peaks of 4.0 at 4.8 eV, 8.6 at 6.9 eV and 0.56 at 10.0 eV."]}, "run_times": {"this_property": ["HSE06 single point with band energies (24 atoms, 16 k-points, bands at 3 k-points): 2.3 min on 16 vCPUs (Intel Xeon).", "r²SCAN+rVV10 single point with independent-particle optics, 2 runs (24 atoms, 54 k-points): 20 s (1 k-point for the optics, 40 empty bands) and 3.1 min (78 empty bands) on 16 vCPUs (Intel Xeon).", "Together these used 91 vCPU-minutes."]}}